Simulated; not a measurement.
{"formula": "MgNiIrSn", "space_group": "I-4m2", "property": "orbital make-up of the electronic states", "method": {"name": "r²SCAN, with Löwdin's projections of the states", "program": "our DFT code", "known_error": "In our tests on 61 crystals, our DFT code and VASP agreed within 0.05 eV on a centre and 1 point on a share nine times in ten, but another choice of orbitals often changes a share by 10 to 60% of itself, and typically moves a centre by 0.1 eV, or by 0.3 for an early metal's d and 0.7 for a metal's p."}, "notes": ["Our DFT code projects the states on free atoms' orbitals, made orthogonal by Löwdin's method, and our own script averages over energy, so counts and shares are approximate.", "A shell's centre is the mean energy of the middle 80% of its filled states, over all its element's atoms, and its marks are the means around their 10% and 90% points. Its count includes its share of the bonds, so a formally empty shell has one too.", "Energies are from the Fermi level, and states are counted down to −12 eV, or −17 for Sn 5s and Sn 5p. A shell may have gaps between its marks, so its centre is a mean and needn't be a level. Weight in a distant band can pull a mark far out, and the centre too.", "Densities of states are of both spins, and are converged to about 5%, except beside narrow peaks and in dips. Those at the Fermi level are averaged over about 0.1 eV, so beside a steep edge they take in its tail.", "The rest of the states lies in shells that aren't named, such as most elements' outer s, or in no orbital, as between the atoms. Most metals' empty p shells aren't projected on, so their neighbours' counts and shares take in part of that weight.", "These states are calculated without spin–orbit coupling, which would split Ir 5d and Sn 5p."], "values": {"filled_shells": {"Ni 3d": {"electrons_per_atom": 9.0, "centre_eV": -1.93, "lower_mark_eV": -3.4, "upper_mark_eV": -1.2}, "Ir 5d": {"electrons_per_atom": 8.4, "centre_eV": -2.96, "lower_mark_eV": -5.0, "upper_mark_eV": -1.3}, "Sn 5s": {"electrons_per_atom": 1.4, "centre_eV": -8.93, "lower_mark_eV": -10.5, "upper_mark_eV": -4.2}, "Sn 5p": {"electrons_per_atom": 3.2, "centre_eV": -4.53, "lower_mark_eV": -6.7, "upper_mark_eV": -1.4}}, "states_at_the_fermi_level_per_eV_per_atom": 0.34, "mean_states_per_eV_per_atom_in_ranges_from_the_fermi_level": {"−1.5 to 0 eV": 0.66, "−0.3 to 0 eV": 0.3, "0 to 0.3 eV": 0.46, "0 to 1.5 eV": 0.39}, "shares_at_the_fermi_level_percent": {"Ni 3d": 34, "Ir 5d": 28, "Sn 5p": 21, "Sn 5s": 3, "the rest": 15}, "states_at_the_fermi_level_per_eV_per_atom_of_its_element": {"Ni 3d": 0.46, "Ir 5d": 0.38, "Sn 5s": 0.038, "Sn 5p": 0.29}}, "structure": {"cell": {"a": 4.143, "c": 7.066}, "sites": [["Mg", "2a", 0, 0, 0], ["Ni", "2c", 0, 0.5, 0.25], ["Ir", "2d", 0, 0.5, 0.75], ["Sn", "2b", 0, 0, 0.5]], "relaxed_in": "r²SCAN", "starting_structure": "a calculated one from the Alexandria database"}, "ground_state": {"method": "r²SCAN", "program": "our DFT code", "energy_above_hull_meV_per_atom": 51, "magnetic_order": "none"}, "notes_on_the_results": {"notes": ["Within 1.5 eV of the Fermi level the density of states, per eV and atom and averaged over about 0.1 eV, is highest (2.63) at the lower end of that range. Within 1.5 eV of the Fermi level it is lowest (0.19) at the upper end of that range."]}, "run_times": {"this_property": ["Our DFT code, r²SCAN single point with density of states (4 atoms, 10×10×10 k-mesh, 19×19×19 k-mesh for the density of states): 43 s on 4 vCPUs (AMD EPYC)."]}}